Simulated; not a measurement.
{"formula": "Na5V3F14", "space_group": "Cccm", "property": "altermagnetism and spin splitting", "method": {"name": "r²SCAN+U (U = 1 eV on V)", "program": "dft", "known_error": "Its classing of a given order agreed with a second analysis for all 137 antiferromagnets in our tests, and r²SCAN overstated the largest splitting by 40% in the one metal that we set against photoemission (Yang et al., arXiv:2405.12575)."}, "notes": ["These values belong to the calculated collinear order, which may well not be the real one, and another order would have others.", "In the calculated order, spins are opposed in all of the V1–V3 pairs at 3.64 Å and in none of the V2–V3 pairs at 3.64 Å. An element's sites are numbered as they come in the structure. The real crystal's pattern can be another.", "The remaining notes are on the crystal's structure and ground state.", "The crystal's structure is within 0.1 Å of space group P4/mnc.", "In our tests on five chlorides and bromides, the gap in r²SCAN with a U was up to 1.5 eV too narrow. We have tested no fluoride, whose gap may be several eV too narrow.", "r²SCAN+U can choose the wrong magnetic order, or give one to a crystal that really has none.", "With a U, an order of the d orbitals can distort a crystal far more than it really does."], "caution": "Some of these results are doubtful; see the notes after them.", "values": {"is_altermagnet": true, "largest_spin_moment_within_a_sphere_μB": 1.52, "wave_type": "d", "mean_splitting_in_the_top_1_eV_of_filled_states_eV": 0.02, "mean_splitting_in_the_bottom_1_eV_of_empty_states_eV": 0.008, "largest_splitting_in_those_filled_states_eV": 0.138, "is_clearly_below_other_sorts_of_order": false, "best_other_order_less_best_altermagnet_meV_per_magnetic_atom": 0.0}, "structure": {"cell": {"a": 10.284, "b": 10.331, "c": 10.342}, "sites": [["Na", "4e", 0.25, 0.25, 0], ["Na", "8g", 0.2199, 0, 0.25], ["Na", "8h", 0, 0.2786, 0.25], ["V", "4c", 0, 0, 0], ["V", "4d", 0, 0.5, 0], ["V", "4f", 0.25, 0.75, 0], ["F", "8k", 0.25, 0.25, 0.3156], ["F", "8l", 0.0789, 0.6767, 0], ["F", "8l", 0.1778, 0.9256, 0], ["F", "16m", 0.0711, 0.1141, 0.1282], ["F", "16m", 0.1125, 0.4274, 0.1283]], "relaxed_in": "r²SCAN+U (U = 1 eV on V)", "starting_structure": "a calculated one from the Materials Cloud three-dimensional crystals database, as copied in the data set Massive Atomic Diversity"}, "ground_state": {"method": "r²SCAN+U", "program": "dft", "energy_above_hull_meV_per_atom": 10, "magnetic_order": "antiferromagnetic", "kind_of_order_is_decided_in_this_method": false}, "notes_on_the_results": {"notes": ["It is an altermagnet, of d-wave type. No translation or inversion takes one spin's atoms to the other's, but a twofold rotation does. So the two spins' bands are split, with a sign that changes across two surfaces through Γ. Of the orders that were searched, the best that isn't an altermagnet lies within 0.5 meV per V of it, which is too close to rank. That compares the best order of each sort on the structure and k-points of the search's rougher runs, and so leaves out what each gains by relaxing. An order that alternates from cell to cell is no altermagnet. For each of the 5 distinct ways to double the cell, the one that is most like this order was also run, with no atom moved from this order's own relaxed structure. The lowest of those, which alternates across the (001) planes, lies within 0.5 meV per V of it, which is too close to rank. The energy that is given for the best other order counts the lowest of the doubled cells too.", "The splittings leave out spin–orbit coupling, and are between each band and the same band of the other spin at its k-point. A mean splitting is over a mesh of 251 k-points that is skewed to keep off the planes where symmetry allows no splitting. The largest splitting found in the top 1 eV of the filled states is 0.14 eV, between −0.42 and −0.28 eV from the valence top, at the zone-boundary point k = (0.5, 0.5, 0). Bands are paired in order of energy, which understates a splitting where they cross. Here k is in the reciprocal axes of the conventional cell.", "Its class and wave type belong to the distorted crystal, and can be others in space group P4/mnc, with which the relaxation began.", "The remaining notes are on the crystal's structure and ground state.", "The crystal's relaxation began in space group P4/mnc with 44 atoms in the primitive cell, and didn't keep that symmetry.", "The magnetic order is undecided, since the lowest states are too close to rank with confidence."]}, "run_times": {"this_property": ["r²SCAN+U single point with band energies (44 atoms, 72 k-points, bands at 125 k-points, spin-polarised): 87 s on 16 vCPUs (AMD EPYC).", "r²SCAN+U single point, 6 runs (spin-polarised): from 25 s (44 atoms, 32 k-points) to 1.9 min (88 atoms, 16 k-points) on 16 vCPUs, summing to 7.4 min.", "Together these used 2.4 vCPU-hours."]}}